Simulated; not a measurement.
{"film": "amorphous In–Ga oxide (In:Ga = 1:2)", "defect": "one added H", "method": "Plane-wave PAW DFT in VASP 6.6.1, with the potentials In_d, Ga_d_GW, Zn, O and H, at 450 eV, in a periodic amorphous cell of about 72 metal atoms, made self-consistent at the one k-point (¼, ¼, ¼). Each run begins with a rough one in PBEsol, which in a charged cell gives a BRMIX warning, as it starts from neutral atoms. Every run is a single point at a structure that r²SCAN relaxed in our DFT code, in a cell that a learned potential had quenched. A defect's structure is a minimum from a search about one site. It needn't be the lowest there, nor its charge the stable one. The cell has one defect for about 100 O, and a uniform background cancels any charge. Its O are matched to the perfect film's by the least movement, which also names any vacant site, and a distance from the defect is from the nearest of that site and its H. The O K edge is the absorption of X-rays by one O's 1s electron, in the dipole approximation, as the mean of three polarisations. The cell is made self-consistent, without spin, with a whole 1s electron or half of one taken from that O and from the cell, in the meta-GGA r²SCAN or LAK. With that density held, the empty levels are found at four special k-points. A line's energy is its level, plus the cost in total energy of the whole hole in the same functional, plus one constant for each method, which puts crystalline ZnO's highest peak at 537.6 eV, the median of seven published spectra, which span 1.1 eV. Lines are Gaussians, 1 eV wide at half height, and there are no vibrations or excitations of a second electron. Everything is for 528 to 548 eV. The edge is where the cross-section first reaches 0.25 Mb, the mean energy is weighted by it, and a peak is a maximum that stands out by 3% of the highest. An initial-state shift is the depth of r²SCAN's 1s level with no hole, less the mean in the perfect cell. For that, the levels of the half of the atoms that lie furthest from the defect are aligned with the perfect cell's. The O is the hydroxyl's, or at a vacancy the one within 4 Å whose level the vacancy changes most, up or down. It's compared with the O at the same site of the perfect film. A film's spectrum would be the mean over all its O. The initial-state shifts aren't corrected for the charged defect's periodic images or background. In, Ga and Zn count as bonded to O within 2.65, 2.35 and 2.5 Å, and to H within 2.45, 2.2 and 2.25, and H to O within 1.3.", "film's_making": "The film is modelled by 8 cubic, periodic and stoichiometric cells of 180 atoms, with no surface and no hydrogen of their own. A learned potential cooled each from a melt, at 10 K/ps from 1,900 to 700 K, at no pressure. r²SCAN relaxed the cells to zero pressure, though a cube keeps a shear stress of about 1 GPa, and aged them: it put a vacancy (neutral, and +2) or a proton at each O, or a hydride beside each metal atom, relaxed, undid that and relaxed again, and kept any form that was over 0.04 eV lower with no O–O or metal–metal bond. A wider search can still find lower ones. A sputtered or ALD film isn't made so, and its structure may differ.", "known_errors": "At three sites in r²SCAN with a whole hole, a 3×3×3 mesh in place of the four k-points changed the cross-section by 1% on average, and moved the edge and peaks by at most 0.1 eV, though a faint peak can come or go. No larger cell was tried, and no second code has repeated a spectrum.", "lab_check": "Six measured peaks of crystalline β-Ga₂O₃, In₂O₃ and Mg(OH)₂ were compared with our nearest ones. On the scale that we had fixed beforehand, from the highest peaks of ZnO and MgO, r²SCAN's with a whole hole were 1.0 eV off on average, or 30% of the peaks' spacing, which misses our bar of 15%. That matched different peaks of MgO, so after seeing the spectra we set the scale here on ZnO alone. On it the miss is 0.5 eV (15%) with a whole hole in either functional, which is no fresh test. Half a hole does as well on the oxides, but gives no separate first peak in the hydroxide. The heights weren't checked, and we found no measured spectrum of a film like these or of a defect.", "series": "O K edges: added H atoms in amorphous In–Ga oxide (In:Ga = 1:2)", "cell": {"name": "cell 4, site 116", "atoms_with_no_defect": "In24 Ga48 O108", "side_Å": 13.1, "film's_density_g/cm³": 5.82}, "charge": "+1", "hydrogen_is": "a hydroxyl", "atoms_within_4_Å_of_the_defect_or_described_below,_by_their_numbers_in_this_cell,_xyz_in_Å": "H 180: 0.00 0.00 0.00; O 168: 0.22 -0.77 0.55; Ga 24: 1.77 -1.44 -0.40; O 148: -2.05 1.09 1.04; O 116: 1.38 -0.55 -2.16; In 12: -0.52 0.31 2.58; O 123: 0.55 1.99 1.91; O 163: -0.71 2.82 -0.71; Ga 45: -2.97 -0.51 0.73; O 137: 3.11 -0.10 -0.25; In 3: -0.84 -3.17 -0.37; Ga 69: 2.62 0.78 -1.88; O 101: -3.13 0.26 -1.10; Ga 71: -2.52 2.14 -0.69; O 102: -1.31 -2.24 -2.17; O 176: 2.11 2.42 -1.30; O 79: 1.18 -3.08 -1.07; Ga 49: -0.16 3.37 0.96; O 74: -2.62 -2.35 0.49; O 126: -2.31 -0.86 2.69; O 127: -0.35 -3.30 1.72; O 132: 0.58 -1.25 3.68; O 113: 2.81 -2.63 0.83", "O": "atom 168", "is": "a hydroxyl's O", "neighbours_(and_how_many_O_each_metal_has)": "Ga at 1.93 Å (5 O), In at 2.41 Å (7 O); H at 0.971 Å", "from_the_defect_Å": 0.97, "in_the_perfect_film": "Ga at 1.84 Å (5 O), In at 2.16 Å (6 O), In at 2.30 Å (6 O)", "moved_from_there_Å": 0.68, "initial-state_shift_in_r²SCAN_eV": 1.04, "of_which_the_change_from_the_perfect_film_eV": 1.29, "absorption_in_the_perfect_film": {"cross-section_in_Mb_at_every_0.5_eV_from_528_eV": {"r²SCAN, whole hole": "0.00 0.00 0.00 0.00 0.00 0.01 0.06 0.18 0.36 0.61 0.88 1.03 0.87 0.75 0.75 0.69 0.73 0.86 0.92 0.87 0.75 0.64 0.58 0.58 0.58 0.50 0.42 0.37 0.32 0.27 0.25 0.28 0.31 0.30 0.31 0.32 0.35 0.34 0.33 0.34 0.36", "r²SCAN, half a hole": "0.00 0.00 0.00 0.00 0.01 0.05 0.12 0.22 0.36 0.58 0.86 0.93 0.77 0.80 0.83 0.78 0.82 0.96 1.09 1.08 0.99 0.86 0.78 0.81 0.79 0.68 0.58 0.49 0.40 0.34 0.35 0.36 0.35 0.34 0.34 0.37 0.38 0.36 0.36 0.38 0.42", "LAK, whole hole": "0.00 0.00 0.00 0.00 0.00 0.02 0.06 0.18 0.37 0.63 0.91 1.06 0.88 0.74 0.77 0.72 0.73 0.80 0.82 0.76 0.68 0.59 0.55 0.57 0.56 0.50 0.43 0.38 0.32 0.27 0.26 0.30 0.31 0.30 0.30 0.32 0.34 0.33 0.31 0.32 0.34"}, "peaks_in_eV_(and_Mb)": {"r²SCAN, whole hole": "533.5 (1.03), 537.0 (0.92)", "r²SCAN, half a hole": "533.3 (0.95), 534.8 (0.84), 537.2 (1.09), 539.7 (0.82)", "LAK, whole hole": "533.4 (1.06), 536.8 (0.82)"}, "edge_eV": {"r²SCAN, whole hole": 531.72, "r²SCAN, half a hole": 531.62, "LAK, whole hole": 531.71}, "mean_energy_eV": {"r²SCAN, whole hole": 538.21, "r²SCAN, half a hole": 538.43, "LAK, whole hole": 538.16}}, "absorption_with_the_defect": {"cross-section_in_Mb_at_every_0.5_eV_from_528_eV": {"r²SCAN, whole hole": "0.00 0.00 0.00 0.00 0.00 0.00 0.00 0.00 0.00 0.02 0.07 0.17 0.40 0.80 1.34 1.66 1.67 1.40 0.99 0.77 0.75 0.88 0.94 0.85 0.66 0.50 0.47 0.47 0.43 0.37 0.32 0.30 0.29 0.29 0.30 0.37 0.46 0.45 0.38 0.33 0.32", "r²SCAN, half a hole": "0.00 0.00 0.00 0.00 0.00 0.00 0.00 0.00 0.01 0.03 0.07 0.14 0.22 0.35 0.57 0.79 1.01 1.36 1.50 1.20 1.09 1.22 1.30 1.29 1.03 0.76 0.69 0.67 0.58 0.49 0.43 0.38 0.35 0.33 0.36 0.44 0.52 0.52 0.45 0.40 0.37", "LAK, whole hole": "0.00 0.00 0.00 0.00 0.00 0.00 0.00 0.00 0.00 0.03 0.09 0.20 0.49 0.97 1.42 1.55 1.48 1.25 0.95 0.77 0.72 0.81 0.88 0.83 0.68 0.53 0.47 0.46 0.42 0.37 0.33 0.30 0.29 0.29 0.30 0.36 0.44 0.44 0.37 0.32 0.31"}, "peaks_in_eV_(and_Mb)": {"r²SCAN, whole hole": "535.7 (1.69), 538.9 (0.94), 546.2 (0.47)", "r²SCAN, half a hole": "536.9 (1.51), 539.2 (1.32), 546.2 (0.53)", "LAK, whole hole": "535.4 (1.55), 539.0 (0.88), 546.3 (0.45)"}, "edge_eV": {"r²SCAN, whole hole": 533.71, "r²SCAN, half a hole": 534.14, "LAK, whole hole": 533.61}, "mean_energy_eV": {"r²SCAN, whole hole": 538.96, "r²SCAN, half a hole": 539.75, "LAK, whole hole": 538.92}}, "change_from_the_perfect_film_eV": {"edge": {"r²SCAN, whole hole": 1.99, "r²SCAN, half a hole": 2.52, "LAK, whole hole": 1.9}, "mean energy": {"r²SCAN, whole hole": 0.75, "r²SCAN, half a hole": 1.31, "LAK, whole hole": 0.76}}, "run_times": ["r²SCAN ground state, with core levels and field gradients, in VASP, 2 runs (180 to 181 atoms): 530 to 738 s each on 16 vCPUs (AMD EPYC).", "r²SCAN single point with a core hole, and its absorption at that density, in VASP, 2 runs (180 to 181 atoms): 1,640 to 1,904 s each on 16 vCPUs (AMD EPYC, Intel Xeon).", "r²SCAN single point with half a core hole, and its absorption at that density, in VASP, 2 runs (180 to 181 atoms): 1,754 to 2,223 s each on 16 vCPUs (AMD EPYC, Intel Xeon).", "LAK single point with a core hole, and its absorption at that density, in VASP, 2 runs (180 to 181 atoms): 2,006 to 2,557 s each on 16 vCPUs (AMD EPYC).", "LAK ground state, with core levels and field gradients, in VASP, 2 runs (180 to 181 atoms): 792 to 1,169 s each on 16 vCPUs (AMD EPYC, Intel Xeon)."]}